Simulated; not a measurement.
{"title": "the first reaction of H• near the Si–Ge back bond of (*Ge)(*Si)SiH₂, on Si₀.₅Ge₀.₅(100)-(2×1), with one H on each dimer atom (after 1 H₂), at site 2", "sort": "an etchant's first reaction at a bond", "process": "chemical etching, by neutral molecules or atoms in a vacuum, with no ions, light or solvent", "equation": "the surface + H(g) → H (on its neighbour Ge41), with the surface's Ge36–Ge41 parted", "notation": "A star marks an atom that is bound to the rest of the solid, a dot a dangling bond, and (g) one molecule or atom in the gas.", "surface": "Si₀.₅Ge₀.₅(100)-(2×1), with one H on each dimer atom. The surface had already been through (*Ge)(*GeH)(*Si)SiH + H₂(g) → (*Ge)(*Si)SiH₂ + *GeH₂. Each earlier step gave the lowest such product that a search found, whatever its barrier.", "molecules": ["H, hydrogen atom"], "method": {"slab": "The slab was cut from the bulk crystal, with 7 atomic layers and an H-capped back. The lowest 2 layers and their H are held. For this record DFT relaxed all but the 32 held atoms of the slab's 82 (Ge₂₈Si₂₈H₂₆), in a periodic cell of 11.07 by 11.07 Å at 90° (1.22 nm²) that is 25 Å high.", "dft": "Plane-wave PAW DFT, with a cutoff of 510 eV (around which the plane waves fade out), a 2×2 mesh of k-points shifted from Γ by 0.5 and 0.5 of a step, Gaussian smearing of 0.01 eV and a dipole correction. Each gas is one molecule in a box, at the same cutoff. Structures were converged on r²SCAN+rVV10's own forces, to 0.03 eV/Å unless a doubt says otherwise, by our optimiser, in which a learned potential only chooses the next point. Each energy is then a single point with a search for lower electronic states, magnetic ones included. The values in HSE06-D3(BJ), rev-vdW-DF2 and RPBE are such single points on r²SCAN+rVV10's structures, and not those methods' own minima or saddles. RPBE has no dispersion term, so can put a state that dispersion binds, as it does a large adsorbed molecule, far too high.", "search": "Paths were searched with the potential PET-MAD (PET-MAD-S 1.6, learned from r²SCAN without spin), with D3(BJ) added. From 2 choices of reacting atoms it relaxed 80 poses with the bonds half made, tried to climb from 4 of them to saddles, and drove the bonds from 10 other starts, and found 5 paths, repeats included. The choices were of these sorts: at the reacting atom; at its neighbour. One of the lowest paths was then tried in DFT. A lower path, or another reaction altogether, may exist. Any barrier between the gas and the path's start wasn't searched for in DFT. Beside those counts, a second search from 24 new starts, with another learned potential, offered DFT no further path. Paths that begin after some other reaction were refused.", "clusters": "A value “on a cluster” is the slab's in HSE06-D3(BJ), plus the named method's less HSE06-D3(BJ)'s on H19Ge6Si3, which is cut from each structure around the reacting atoms, with H on its 14 cut bonds. A gas is its own cluster. Those runs are the DFT code's, all-electron and scalar-relativistic, with the functionals in x2c-TZVPPall with added diffuse functions, and with no counterpoise correction. Whatever the cluster leaves out, such as most of a molecule's binding by dispersion, stays the hybrid's. As a test of the cut, the change from r²SCAN+rVV10 to HSE06-D3(BJ) in the reaction energy differs by 0.01 eV between cluster and slab, or 1% of that value.", "zero_point_terms": "They are harmonic, from the vibrations of 9 atoms at and around the reacting bonds, with all the others held.", "warnings": "The optimiser's points go through the program's interface for dynamics, which can warn of a trajectory's energy whenever the search jumps to an unrelated structure. A real change of electronic state at a given structure shows against its single point, and is then listed as a doubt."}, "known_errors": ["For five abstractions of H from silanes and germane by H or Br atoms in the gas, whose measured activation energies are 0.03 to 0.22 eV, r²SCAN+rVV10 and HSE06-D3(BJ) gave no barrier, and CCSD(T) on r²SCAN+rVV10's paths was 67% too low, so all missed our mark. The highest step of one atom's removal didn't predict the measured activation energies of eight whole etches of Si and SiO₂, and missed our mark. Three of those, all by halogens or their atoms, had a stage for which no path to a stable product was found, and the other five were off by 0.8 eV on average (about 80%).", "In a random 44 steps with a whole barrier, a harder search from another seed moved that by a mean 0.04 eV (3%), and lowered no highest saddle by over 0.05 eV, but in two it found only a barrier 0.3 or 0.5 eV (5 or 48%) higher. Of eight with a partial or stray path, it lowered one by 1.05 eV (75% of those barriers' mean). Of 11 with no barrier, it gave a saddle in one. ", "Energies are electronic ones, extrapolated to no smearing, with no zero-point, thermal or entropy terms and no spin–orbit coupling. They hold for this slab and coverage, and the slab's size wasn't varied for this case.", "A surface that earlier steps prepared may not be in its lowest form. ", "Only this bond was searched, so the etchant may react more easily at another. "], "doubts": ["Semilocal DFT spreads an unpaired electron too widely, which usually lowers a radical's barriers, and can remove them.", "The alloy is one random arrangement, with each layer half Ge and every dimer Si–Ge, whereas Ge gathers at a real face.", "Some of these results are doubtful; see the notes after them."], "reacting_bonds": {"mechanism_searched": "A search for the cleavage of just this bond found no path from the whole etchant and surface. So this one asked only for the radical's binding to either of its atoms, and the equation tells what followed. A further try then did find a path for that cleavage, which has a record of its own.", "how_the_search_began": "at its neighbour", "bonds_to_form": ["Ge41–H83"]}, "outcome": "No barrier was found along this path. DFT followed it downhill to the reacted state. It starts 0.10 eV below the reactants apart, with the gas's nearest atom 2.4 Å from one of the surface's.", "values": [{"quantity": "barrier from the path's start to its end", "definition": "No saddle was found, in r²SCAN+rVV10. The other methods didn't test that.", "eV": {"r²SCAN+rVV10": 0.0}}, {"quantity": "reaction energy", "definition": "The energy of the path's end less that of the reactants apart. It's negative where the step releases energy. The product is the minimum in which this path ends, and may not be the lowest.", "eV": {"r²SCAN+rVV10": -0.89, "HSE06-D3(BJ)": -0.79, "rev-vdW-DF2": -1.04, "RPBE": -0.82, "ωB97M-V on a cluster": -0.86}, "agreement": "The slab's 3 methods with dispersion agree on the sign, and span 0.25 eV, or 28% of r²SCAN+rVV10's value. RPBE, without dispersion, has the same sign as r²SCAN+rVV10.", "zero_point_term_to_add_eV": {"r²SCAN+rVV10": 0.18}}], "states": {"about": "All of these are r²SCAN+rVV10's, unless a key names another method. An atom's number is its place in the cell, and a bonded neighbour is any atom within about 1.3 times the sum of the covalent radii, which at a saddle can be a mere contact. Energies count from the surface before the step, with any arriving gas far away. Stiff vibrations are the harmonic ones above 1300 cm⁻¹, of the atoms around the reacting bonds alone. Bader's charges are left out where their basins were doubtful, and on a slab with covalent bonds between like atoms, where their signs can mislead. Löwdin's are on another scale, and are too positive by the electrons that their orbitals miss, as their mean shows. Atoms' moments are Hirshfeld's. A slab's gap and edges are those of the whole thin slab at its k-points, surface states and underside included, so they aren't the material's own. Those points omit Γ, so they can overstate even the slab's gap, and serve only to compare states. The dipole is the whole cell's, and is positive where its positive end is on top.", "in_order": [{"state": "the surface before the step", "is": "a minimum", "stiff_vibrations_per_cm": [2060, 2161, 2195], "bonded_neighbours_Å": {"Ge41": "Si49 2.39, Ge36 2.43, Ge33 2.44, Ge56 2.45"}, "loewdin_charges_e": {"Ge41": -0.02, "mean of all atoms": 0.03}, "gap_eV": {"r²SCAN+rVV10": 1.74, "HSE06-D3(BJ)": 2.14}, "band_edges_from_the_vacuum_eV": {"r²SCAN+rVV10": {"highest_filled": -5.07, "lowest_empty": -3.32}, "HSE06-D3(BJ)": {"highest_filled": -5.28, "lowest_empty": -3.14}}, "dipole_e_Å": 0.01}, {"state": "the arriving gas", "is": "an atom of H", "bonded_neighbours_Å": {"H83": "none"}, "loewdin_charges_e": {"H83": 0.0, "mean of all atoms": 0.0}, "moments_muB": {"molecule": 1.0, "H83": 1.0}}, {"state": "the path's start", "is": "no minimum, but the point from which DFT's free relaxation began, as the potential's search placed it", "energy_eV": -0.1, "lengths_Å": {"Ge41–H83": 3.5}}, {"state": "the path's end", "is": "a minimum", "energy_eV": -0.89, "lengths_Å": {"Ge41–H83": 1.56}, "stiff_vibrations_per_cm": [1923, 2037, 2158, 2197], "bonded_neighbours_Å": {"Ge41": "H83 1.56, Si49 2.41, Ge56 2.46, Ge33 2.47", "H83": "Ge41 1.56"}, "loewdin_charges_e": {"Ge41": 0.03, "H83": -0.05, "mean of all atoms": 0.03}, "moments_muB": {"cell": 1.0, "Ge36": 0.43}, "gap_eV": {"r²SCAN+rVV10": 0.65, "HSE06-D3(BJ)": 0.96}, "dipole_e_Å": -0.04, "other_bonds_since_the_reactants": "Ge36–Ge41 parted"}]}, "structures": {"about": "Positions in Å of the reacting groups and the atoms that hold them, with the vacuum along +z. The minima and saddles are r²SCAN+rVV10's. The slab is periodic in its plane, so two bonded atoms may be printed a cell apart.", "the path's start": "Ge33 2.70 5.48 12.59; Ge36 5.58 2.83 12.44; Ge41 4.18 4.11 13.96; Si49 5.47 5.68 15.23; Ge56 3.25 2.18 15.15; H83 3.01 4.83 17.18", "the path's end": "Ge33 2.71 5.48 12.61; Ge36 5.55 2.82 12.43; Ge41 3.68 4.47 14.63; Si49 5.57 5.75 15.38; Ge56 3.27 2.11 15.20; H83 2.60 5.03 15.62"}, "notes_on_the_results": {"doubts": ["By the path's end, Ge36–Ge41 parted too. The search didn't ask for that, and the energies include it."]}, "run_times": ["search for the lowest product with the learned potential PET-MAD and D3(BJ), 2 runs (82 to 83 atoms): 158 to 168 s each on 16 vCPUs (AMD EPYC, Intel Xeon).", "r²SCAN+rVV10 relaxation, with the learned potential PET-MAD choosing the steps, 8 runs (80 to 83 atoms): 28 to 656 s each on 16 vCPUs (AMD EPYC, Intel Xeon).", "r²SCAN+rVV10 single point, with a search for lower electronic states, 12 runs (80 to 83 atoms): 54 to 320 s each on 16 vCPUs (AMD EPYC, Intel Xeon).", "r²SCAN+rVV10 relaxation of a molecule in the DFT code, with the learned potential PET-MAD choosing the steps, 2 runs (1 to 2 atoms): 10 to 36 s each on 8 vCPUs (AMD EPYC).", "r²SCAN+rVV10 single point of a molecule in the DFT code, with a search for lower electronic states, 2 runs (1 to 2 atoms): 17 to 39 s each on 8 vCPUs (AMD EPYC).", "relaxations with the learned potential PET-MAD and D3(BJ) (82 atoms): 154 s on 8 vCPUs (AMD EPYC).", "search for the step's paths with the learned potential PET-MAD and D3(BJ), 2 runs (83 atoms): 223 to 2,224 s each on 16 vCPUs (AMD EPYC, Intel Xeon).", "starts for a second search with the learned potential PET-MAD and D3(BJ), 2 runs (83 atoms): 82 to 212 s each on 8 vCPUs (AMD EPYC, Intel Xeon).", "searches for saddles and their ends with a learned potential, and not DFT, 2 runs (83 atoms): 13 to 53 s each on one shared H100.", "r²SCAN+rVV10 search for saddles and their ends in the DFT code, with the learned potential PET-MAD choosing the steps, 2 runs (83 atoms): 436 to 3,038 s each on 16 vCPUs (AMD EPYC).", "rev-vdW-DF2 single point of a molecule in the DFT code, with a search for lower electronic states (1 atoms): 11 s on 8 vCPUs (AMD EPYC).", "RPBE single point of a molecule in the DFT code, with a search for lower electronic states (1 atoms): 8 s on 8 vCPUs (AMD EPYC).", "HSE06-D3(BJ) single point of a molecule in the DFT code, with a search for lower electronic states (1 atoms): 8 s on 8 vCPUs (AMD EPYC).", "rev-vdW-DF2 single point, with a search for lower electronic states, 4 runs (82 to 83 atoms): 43 to 243 s each on 16 vCPUs (AMD EPYC, Intel Xeon).", "RPBE single point, with a search for lower electronic states, 4 runs (82 to 83 atoms): 64 to 156 s each on 16 vCPUs (AMD EPYC, Intel Xeon).", "HSE06-D3(BJ) single point, with a search for lower electronic states, 2 runs (82 to 83 atoms): 16 to 19 s each on one H200.", "r²SCAN+rVV10 force constants by finite differences in the DFT code, 5 runs (82 to 83 atoms): 479 to 4,788 s each on 16 vCPUs (AMD EPYC, Intel Xeon).", "r²SCAN+rVV10 force constants by finite differences in the DFT code (1 atoms): 29 s on 8 vCPUs (AMD EPYC).", "HSE06-D3(BJ) single point, with a search for lower electronic states, 2 runs (83 atoms): 360 to 1,034 s each on 16 vCPUs (AMD EPYC, Intel Xeon).", "single points of a molecule or a capped cluster in HSE06-D3(BJ), ωB97M-V, r²SCAN+rVV10, in a triple-zeta basis, in the DFT code, 5 runs (1 to 28 atoms): 4 to 150 s each on 8 vCPUs (AMD EPYC, Intel Xeon).", "search for open lines to the bond with the learned potential PET-MAD and D3(BJ) (83 atoms): 230 s on 16 vCPUs (Intel Xeon).", "r²SCAN+rVV10 search for a direct attack in the DFT code, with the learned potential PET-MAD choosing the steps, 5 runs (83 atoms): 589 to 1,782 s each on 16 vCPUs (AMD EPYC, Intel Xeon).", "first guesses at the step's saddles with the learned potential PET-MAD and D3(BJ) (83 atoms): 204 s on 16 vCPUs (AMD EPYC).", "relaxations with a learned potential, and not DFT (83 atoms): 29 s on one shared H100.", "checks of the proposed structures with the learned potential PET-MAD and D3(BJ) (83 atoms): 15 s on 8 vCPUs (Intel Xeon).", "search for an intact product with the learned potential PET-MAD and D3(BJ) (83 atoms): 242 s on 16 vCPUs (Intel Xeon).", "CCSD(T) of a molecule or a capped cluster in a triple-zeta basis, with MP2 in a quadruple-zeta one, in the DFT code, 2 runs (20 to 21 atoms): 197 to 587 s each on 16 vCPUs (AMD EPYC, Intel Xeon).", "CCSD(T) of a molecule or a capped cluster in a triple-zeta basis, with MP2 in a quadruple-zeta one, in the DFT code (1 atoms): 3 s on 8 vCPUs (AMD EPYC)."]}